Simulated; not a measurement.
{"formula": "SiC", "space_group": "P6_3mc", "property": "refractive index and optical absorption", "method": {"name": "r²SCAN by independent particles, moved to HSE06's gap, without excitons, local fields, phonons or spin–orbit coupling", "program": "our DFT code", "known_error": "In our tests on 54 crystals with direct gaps over 1.2 eV, it missed the refractive index measured below the gap by 3% on average, while Abbe numbers were about a quarter too high, and absorption near the edge was often only half the measured."}, "notes": ["The onsets share the error of HSE06's gap. In our tests on 150 semiconductors to which it gave 1 to 4 eV, HSE06 missed the measured gap by 0.3 eV on average, and was up to about 1 eV too narrow in ionic ones.", "The remaining notes are on the crystal's structure and ground state.", "A crystal with this formula and space group has been made, but this one began from another, predicted structure, and needn't have the same arrangement of atoms.", "The gap in r²SCAN is typically 20 to 30% too narrow, by our tests."], "caution": "Some of these results are doubtful; see the notes after them.", "structure": {"cell": {"a": 3.078, "c": 10.076}, "sites": [["Si", "2a", 0, 0, 0], ["Si", "2b", "1/3", "2/3", 0.25], ["C", "2a", 0, 0, 0.1874], ["C", "2b", "1/3", "2/3", 0.4381]], "relaxed_in": "r²SCAN", "starting_structure": "a calculated one from the Alexandria database"}, "values": {"refractive_index_at_long_wavelengths": 2.5, "electronic_permittivity": 6.25, "refractive_index_at_589_nm": 2.57, "refractive_index_at_589_nm_by_polarisation": {"across c": 2.55, "along c": 2.6}, "birefringence_at_long_wavelengths": 0.043, "birefringence_at_589_nm": 0.051, "abbe_number": 31, "onset_of_direct_absorption_at_1_per_μm_eV": 4.96, "onset_above_band_gap_eV": 1.82, "onset_of_direct_absorption_at_10_per_μm_eV": 5.47, "direct_absorption_at_589_nm_per_μm": 0, "efficiency_of_an_ideal_solar_cell_0.5_μm_thick_by_direct_absorption_percent": 0.0}, "measured": ["Measured: electronic permittivity 6.78 (4H, along c).", "Measured: electronic permittivity 6.56 (4-layer polytype, in the basal plane, long-wavelength limit of Cauchy fit to measured indices).", "Measured: electronic permittivity 6.78 (4-layer polytype, along c, fit to measured refractive indices).", "Measured: refractive index 2.7 (4H, 298 K).", "Measured: refractive index 2.6588 (4-layer polytype, at 589.3 nm, in the basal plane, 300 K, Shaffer's dispersion data).", "Measured: refractive index 2.712 (4H, along c).", "Measured: refractive index 2.6 (4H).", "Measured: refractive index 2.659 (4H, in the basal plane).", "Measured: refractive index 2.7771 (4H, at 467 nm, along c, prism).", "Measured: refractive index 2.712 (4H).", "Measured: refractive index 2.712 (4H, at 589 nm, along c, 300 K).", "Measured on SiC (4-layer polytype, P63mc): size of the birefringence 0.0543 (doped, at 584 nm, interference fringes in a prism)."], "ground_state": {"method": "r²SCAN", "program": "our DFT code", "energy_above_hull_meV_per_atom": 0, "magnetic_order": "none"}, "notes_on_the_results": {"notes": ["Every transition is moved up by 0.60 eV, which makes the least direct gap 4.37 eV, as in HSE06. The band gap in HSE06 is 3.14 eV, and without phonons nothing is absorbed between the two.", "The transition across r²SCAN's least direct gap, at M, is forbidden or nearly so: its Kane energy 2|p|²/m is under 0.01 eV. The first transition at that point whose mean Kane energy is 1 eV or more lies 0.63 eV higher.", "Direct absorption that is under 1 per μm, but can still matter in a thick piece, begins at the least direct gap of 4.37 eV.", "The polarisations' onsets lie close together: their spread, from where one reaches 1 per μm to where all do, is 0.07 eV.", "Up to 11 eV, the mean ε₂, smoothed, has peaks of 17 at 8.0 eV and 15 at 8.8 eV.", "Sunlight (AM1.5G) offers 1.2 mA/cm² above the band gap of 3.14 eV, of which a film 500 nm thick on a mirror, with no reflection at its front, absorbs 0.0. With only the radiative loss of a perfect absorber with that gap, a film's efficiency would be 0.0%. That counts only direct absorption. With so indirect a gap a real film also absorbs with a phonon's help, as silicon does, and could be far more efficient.", "The remaining notes are on the crystal's structure and ground state.", "Another structure of this formula is level with the crystal within the error of its estimate. The estimate rests on a stored DFT result in VASP's r²SCAN, shifted by a fit to the scale of our DFT code's r²SCAN. Only the shift depends on a structure that a learned potential relaxed."]}, "run_times": {"this_property": ["Our DFT code, HSE06 single point (8 atoms, 192 k-points): 10 s on 16 vCPUs (AMD EPYC).", "Our DFT code, r²SCAN single point with independent-particle optics, 2 runs (8 atoms, 243 k-points): 12 s (1 k-point for the optics, 14 empty bands) and 62 s (21 empty bands) on 4 vCPUs (Intel Xeon).", "Together these used 7.6 vCPU-minutes."]}}